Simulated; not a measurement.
{"formula": "Co2Al", "space_group": "Cmcm", "property": "relaxed structure and formation energy", "method": {"name": "r²SCAN", "program": "dft", "known_error": "On magnetic metals in our tests, it missed measured formation enthalpies by 0.08 eV per atom and volumes by 2% on average. Its competing phases and elements may have used any of our builds. Put on one zero, their energies agreed within 0.13 meV per atom in nine of ten, but about one magnetic run in fifty ended in another state."}, "notes": ["A learned potential took the relaxation's first steps, and DFT finished it. No distortion of lower symmetry was looked for, except any that an order of spins or orbitals brings, so the crystal may be unstable against one.", "The hull is built from a list of measured and predicted phases of these elements, in the same method. Most of those were relaxed by a learned potential and then loosely by DFT, which in a few left the potential's cell as it was.", "In our tests the cohesive energies of 22 transition metals missed by 0.4 eV per atom on average, and a compound carries its elements' errors in proportion.", "The states at the Fermi level are averaged over about 0.1 eV.", "A label such as Co1 counts that element's sites, in the structure's order.", "The formation energy is relative to ferromagnetic fcc Co (lower in r²SCAN than its usual form) and fcc Al.", "Our list of phases has no other structure of this formula, so none was compared.", "r²SCAN puts the magnetic metals Cr, Fe and Co too low in energy beside many of their compounds, so one that has been made can seem unstable, most of all where that element is among its competing phases. In our tests, the formation energies of CoSb, Co₂P, Zr₂Co, HfCo₂, FeGe, FeSi and Cr₃Si lay about 0.1 to 0.2 eV per atom above measured ones, but those of Pt's alloys with Cr or Fe (CrPt₃, FePt, FePt₃ and Fe₃Pt) lay about as far below.", "r²SCAN can give a metal moments that are too large, or that the real one lacks, and can choose the wrong order."], "structure": {"cell": {"a": 2.828, "b": 12.185, "c": 3.988}, "sites": [["Co", "4c", 0, 0.0869, 0.25], ["Co", "4c", 0, 0.7468, 0.25], ["Al", "4c", 0, 0.4186, 0.25]], "relaxed_in": "r²SCAN", "before_relaxation": {"source": "a calculated one from the Alexandria database", "space_group": "Cmcm", "cell": {"a": 2.848, "b": 12.163, "c": 3.997}, "sites": [["Co", "4c", 0, 0.0867, 0.25], ["Co", "4c", 0, 0.7516, 0.25], ["Al", "4c", 0, 0.418, 0.25]]}}, "values": {"formation_energy_eV_per_atom": -0.298, "energy_above_hull_meV_per_atom": 60, "cohesive_energy_eV_per_atom": 4.65, "band_gap_eV": 0.0, "states_at_fermi_level_per_eV_per_atom": 0.7, "unenhanced_sommerfeld_coefficient_mJ_per_K2_per_mol_of_atoms": 1.65, "density_g_per_cm3": 7.0, "volume_Å3_per_atom": 11.45, "magnetic_order": "ferromagnetic", "kind_of_order_is_decided_in_this_method": true, "net_moment_μB_per_formula_unit": 2.86, "dimensions_of_bonding": 3, "is_polar": false, "nearest_neighbours_Å": {"Co–Co": 2.41, "Co–Al": 2.45}, "neighbours": {"Co1": "8 Co (2 at 2.41 and 6 at 2.83 to 2.91 Å) and 6 Al (4 at 2.45 and 2 at 2.49 Å)", "Co2": "10 Co (6 at 2.41 to 2.45 and 4 at 2.83 to 2.84 Å) and 4 Al (2 at 2.53 and 2 at 2.84 Å)", "Al": "10 Co (8 at 2.45 to 2.53 and 2 at 2.84 Å) and 4 Al (2 at 2.81 and 2 at 2.83 Å)"}, "lowest_mixture_of_other_formulas": [{"formula": "CoAl", "space_group": "Pm-3m", "share_of_atoms": 0.667, "formation_energy_eV_per_atom": -0.537, "structure_is_from": "the Materials Project"}, {"formula": "Co", "share_of_atoms": 0.333}], "energy_above_that_mixture_meV_per_atom": 60}, "run_times": {"relaxation_and_ground_state": ["The learned potential PET-OMat, first guess at the structure, which DFT may not use (6 atoms): 7 s on 4 vCPUs (Intel Xeon).", "r²SCAN single point, 10 runs (6 atoms): from 8 s (120 k-points, spin-polarised) to 29 s (750 k-points, spin-polarised, light settings) on 4 vCPUs (AMD EPYC), summing to 2.8 min.", "r²SCAN single point, 16 runs (12 atoms, spin-polarised): from 8 s (400 k-points, light settings) to 16 s (640 k-points) on 16 vCPUs (AMD EPYC), summing to 3.3 min.", "r²SCAN relaxation, 4 runs (spin-polarised, 6 steps): from 10 s (6 atoms, 560 k-points) to 17 s (12 atoms, 280 k-points) on 16 vCPUs (AMD EPYC), summing to 57 s.", "r²SCAN single point with band energies (6 atoms, 1,280 k-points, bands at 561 k-points, spin-polarised): 13 s on 16 vCPUs (AMD EPYC).", "Together these used 83 vCPU-minutes."]}}